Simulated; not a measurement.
{"formula": "YZn3N3", "space_group": "P6_3/mmc", "property": "point defect", "of": {"defect": "Mg on Y's site"}, "method": {"name": "r²SCAN supercell at one k-point, searched from several starting structures in PBEsol, corrected for its size, and set against HSE06's band edges", "program": "VASP 6.6.1, with our DFT code for the band edges and the permittivity, and pydefect 0.10.1 for the correction", "known_error": "Twenty-four acceptors' levels were 0.26 eV from measured ones on average, and mostly too deep; formation energies were 0.5 eV off for Schottky and Frenkel pairs, nearly all in halides, and a like calculation of neutral oxygen vacancies was 0.8 eV off."}, "notes": ["Charges from +1 to −1 were calculated, in a supercell of 126 atoms whose images lie 10.2 Å apart. There, at one mean-value k-point, away from Γ, VASP relaxed nine defect structures with PBEsol, and then, with r²SCAN, the best at each charge that the defect held. A relaxation stops, often at its first step in the second functional, once it is predicted to gain under 4 meV more in the first or 8 meV in the second, and that gain is counted. One that runs out of steps may have up to 50 meV left. The size correction (after Kumagai and Oba) uses a static permittivity of 21 to 22 by axis.", "Only the nearest neighbours are listed, so longer bonds may be left out."], "caution": "Some of these results are doubtful; see the notes after them.", "values": {"host_band_gap_eV": 1.84, "stable_charges": [0, -1], "transition_levels": [{"charges": "0/-1", "above_valence_band_eV": 0.03, "below_conduction_band_eV": 1.82, "kind": "shallow acceptor"}], "formation_energy_with_fermi_level_at_valence_band_top_eV": {"0": 1.21, "-1": 1.24}, "formation_energy_with_fermi_level_in_mid_gap_eV": 0.32, "growth_for_these_energies": {"chemical_potentials_from_elements_at_0_K_eV": {"Mg": -1.46, "Y": -3.7}, "in_equilibrium_with": ["elemental Zn", "solid Y₂Zn₃N₄ from our own calculations", "solid Mg₂ZnN₂ from our own calculations"]}}, "structure": {"cell": {"a": 3.4, "c": 17.219}, "sites": [["Y", "2a", 0, 0, 0], ["Zn", "2c", "1/3", "2/3", 0.25], ["Zn", "4f", "1/3", "2/3", 0.6329], ["N", "2d", "1/3", "2/3", 0.75], ["N", "4f", "1/3", "2/3", 0.0802]], "relaxed_in": "r²SCAN", "starting_structure": "a guess, made by putting other elements into a structure that a learned potential had relaxed, and scaling its cell"}, "ground_state": {"method": "r²SCAN", "program": "our DFT code", "energy_above_hull_meV_per_atom": 0, "magnetic_order": "none"}, "notes_on_the_results": {"notes": ["Aligned by the mean electrostatic potential, HSE06's valence-band top lies 0.68 eV below r²SCAN's, and its conduction-band bottom 0.18 eV above r²SCAN's, whose gap is 0.98 eV with the supercell's settings. Unless it is said below, a deep level stays put while those edges move, so its depth changes by that edge's shift.", "The level (0/−1) is shallow: no deeper state of its hole was found by a search that began in PBEsol, and a hydrogen-like model with a calculated band mass of 0.84 free-electron masses binds it by roughly 0.026 eV.", "At a charge of −1, it has 6 N at 2.37 Å, where Y had 6 N at 2.40 Å.", "By these energies the crystal can't form from N₂ at 1000 K and 1 bar (−1.03 eV for N), so the growth that needs the least of that gas is taken, whether or not it is the best.", "With the Fermi level at the valence-band top, the formation energy is 2.56 eV at a charge of +1. By these runs that charge is never stable, and in a larger cell the defect may not keep it.", "With the Fermi level less than 0.60 eV below the conduction-band bottom its energy is below zero, so it would form until it had pushed the Fermi level back.", "The remaining notes are on the crystal's structure and ground state.", "At its size, the gap in r²SCAN is typically 20 to 40% too narrow, by our tests, and can be under half the real one."]}, "run_times": {"this_property": ["Our DFT code, r²SCAN single point (14 atoms, 98 k-points): 8 s on 4 vCPUs (AMD EPYC).", "Our DFT code, HSE06 single point (14 atoms, 128 k-points): 29 s on 16 vCPUs (AMD EPYC).", "Our DFT code, r²SCAN single point with band energies (14 atoms, 162 k-points, bands at 4 k-points): 10 s on 4 vCPUs (AMD EPYC).", "Our DFT code, r²SCAN DFPT Γ-point phonons, permittivity and Born charges with their ground state (14 atoms, 162 k-points, 507-point k-mesh for the density and further k-points of its own for the field's response): 88 s on 16 vCPUs (AMD EPYC).", "pydefect, finite-size charge corrections, 9 runs: 2 to 3 s each on 4 vCPUs, summing to 23 s.", "Its runs, timed or not, include those on the perfect crystal, and any on an element, but not those behind its hull of competing phases."]}}